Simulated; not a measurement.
{"formula": "NbN", "space_group": "Fm-3m", "property": "the elastic constants, and the bulk, shear and Young's moduli", "method": {"name": "small strains, starting from the crystal as relaxed in revTPSS", "program": "VASP 6.6.1", "run_in": "revTPSS", "as_run": ["VASP strained the relaxed crystal, in revTPSS."], "in_general": "The cell is strained slightly along each independent direction, its atoms are relaxed, and the elastic constants are read from the stresses, in the ground state's own method and magnetic order. The moduli are Hill's means for a dense polycrystal at 0 K. They say how a perfect crystal gives at first, and nothing of when it yields or breaks. Our DFT code, VASP or ABINIT gives the forces and stresses, and our own scripts fit the constants to them. Outside our DFT code they also relax the atoms, and they correct VASP's stress for its cutoff."}, "notes": ["VASP strained the relaxed crystal, in revTPSS."], "caution": "Some of these results are doubtful; see the notes after them.", "structure": {"cell": {"a": 4.404}, "sites": [["Nb", "4a", 0, 0, 0], ["N", "4b", 0.5, 0.5, 0.5]], "relaxed_in": "revTPSS", "starting_structure": "a measured one from the Crystallography Open Database"}, "values": {"bulk_modulus_in_GPa": 324, "shear_modulus_in_GPa": 136, "Young's_modulus_in_GPa": 357}, "notes_on_the_results": {"notes": ["Elastic constants in GPa (atoms relaxed under strains of about 2%): C₁₁ = 733, C₁₂ = 120, C₄₄ = 73.0.", "A polycrystal, by Hill's mean: bulk modulus 324 GPa, shear modulus 136 GPa, Young's modulus 357 GPa, Poisson's ratio 0.32. The crystal is so anisotropic that the mean is only a rough guide, since Reuss's and Voigt's bounds put the shear modulus between 105 and 166 GPa."]}, "run_times": {"this_calculation": ["The learned potential PET-OMat, finite-difference Hessian to precondition DFT's relaxation, 2 runs (2 atoms): 1 s each on 4 vCPUs (Intel Xeon).", "VASP, revTPSS relaxation in a fixed cell for the elastic constants, 2 runs (2 atoms, 26×26×26 k-mesh, 1 step): 1.9 to 2.0 min each on 16 vCPUs (AMD EPYC).", "Together these used 63 vCPU-minutes."]}}